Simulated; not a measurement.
{"formula": "Y5Ge2Sb2", "space_group": "Cmce", "property": "electric field gradients and quadrupole couplings", "method": {"name": "r²SCAN+rVV10", "program": "dft", "known_error": "In our tests on 74 crystals, 83 quadrupole couplings of various elements lay typically 10% from the measured ones, and within 25% four times in five, though small ones can be far off."}, "notes": ["The gradients are for atoms at rest. Vzz is the tensor's principal value of largest size. A coupling is the size of eQVzz/h, for the isotope's tabulated quadrupole moment Q (Stone, IAEA, INDC(NDS)-0833, 2021). A site's number counts its element's sites in the structure's order.", "Spin–orbit coupling is left out, which can move the gradients at and beside Sb. In our tests it moved some heavy elements' by next to nothing, and Bi's in Bi₂Se₃ by over half."], "caution": "Some of these results are doubtful; see the notes after them.", "structure": {"cell": {"a": 15.067, "b": 7.909, "c": 7.931}, "sites": [["Y", "4a", 0, 0, 0], ["Y", "16g", 0.1271, 0.1625, 0.3384], ["Ge", "8f", 0, 0.1418, 0.6405], ["Sb", "8d", 0.2043, 0, 0]], "relaxed_in": "r²SCAN+rVV10", "starting_structure": "a calculated one from the Materials Project"}, "values": {"sites": {"Y1": {"Vzz_1e21_V_per_m2": 3.82, "asymmetry": 0.05}, "Y2": {"Vzz_1e21_V_per_m2": -3.65, "asymmetry": 0.64}, "Ge": {"Vzz_1e21_V_per_m2": 4.93, "asymmetry": 0.01, "isotope": "73Ge", "quadrupole_coupling_size_MHz": 23.4, "highest_NQR_line_MHz": 3.9}, "Sb": {"Vzz_1e21_V_per_m2": -4.11, "asymmetry": 0.64, "Vzz_axis": "along a (towards a neighbouring Y)", "isotope": "121Sb", "quadrupole_coupling_size_MHz": 54.0, "highest_NQR_line_MHz": 15.2}}}, "ground_state": {"method": "r²SCAN+rVV10", "program": "dft", "energy_above_hull_meV_per_atom": 5, "magnetic_order": "none"}, "notes_on_the_results": {"notes": ["By Löwdin's projections, Sb's p orbital along the axis of Vzz holds 1.33 electrons, and the two across it 1.32 each on average. These counts move charge from anions to cations, so they compare only between sites with like neighbours, and to about 0.03 electron. In our tests an imbalance of under 0.2 electron followed the gradient poorly.", "At Y1, Y2 and Ge, a coarser mesh of k-points may change the gradient by up to a quarter, or by 0.04 × 10²¹ V/m² where it is small."]}, "run_times": {"this_property": ["r²SCAN+rVV10 single point with electric field gradients, 2 runs (18 atoms): 19 s (200 k-points) and 31 s (448 k-points) on 16 vCPUs (AMD EPYC).", "r²SCAN+rVV10 single point (18 atoms, 200 k-points): 27 s on 16 vCPUs (AMD EPYC).", "Together these used 21 vCPU-minutes."]}}